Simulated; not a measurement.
{"material": "AgNb₀.₇₅Sb₀.₂₅O₃/Ba₀.₅Sr₀.₅TiO₃ on Ba₀.₅Sr₀.₅TiO₃(001)", "family": "junctions of perovskite oxides", "design": {"substrate": "Ba0.5Sr0.5TiO3", "face": "001", "first": "AgNb0.75Sb0.25O3", "second": "Ba0.5Sr0.5TiO3"}, "junction": "AgNb₀.₇₅Sb₀.₂₅O₃/Ba₀.₅Sr₀.₅TiO₃ on Ba₀.₅Sr₀.₅TiO₃(001)", "structure": "perovskite", "substrate": "Ba₀.₅Sr₀.₅TiO₃", "face": "(001)", "method": {"program": "dft", "version": "0.2.0 for most permittivities and relaxations of superlattices", "settings": "PAW at 520 eV. Each layer is relaxed in r²SCAN as a strained bulk crystal. Its band edges are those of a dielectric-dependent hybrid, which is PBE0 with its share of exact exchange set once to the inverse of the layer's electronic permittivity in r²SCAN. r²SCAN adds the shifts from a finer k-mesh and from spin–orbit coupling. The potentials at the atoms of an r²SCAN superlattice line up the two layers, whose middles are held while the interfaces relax, and the barriers are the mean of its two interfaces'."}, "check_against_measurements": {"summary": "The barrier for holes was compared with five measured junctions (Schafranek et al., 2011; Treske et al., 2015; Baniecki et al., 2017; Kim et al., 2019; Hoffmann et al., 2026), which are too few for a verdict. Two of the five are photoemission values that their authors think 0.3 and 0.4 eV too small, and two more junctions were left out since laboratories disagree. Its mean error was 0.58 eV in a value, more than the measured values' mean size of 0.34 eV, and 0.43 eV in a change between two junctions, which beats predicting no change (0.73 eV) only through one of the five. Two barriers calculated as 1.1 eV were measured as 0.16 and 0.30 eV, and one calculated as −0.54 eV as 0.15 eV. HSE06, which hadn't been chosen beforehand, did better on the same five, with 0.37 eV in a value and 0.16 eV in a change. The barrier for electrons did worse than predicting no change, with a mean error of 1.2 eV on six junctions, whose values were derived from valence offsets and gaps, or from tunnelling fits that their authors call underestimates (Kim et al., 2017 and 2019; Cho et al., 2021). Alloys and the gaps are unchecked.", "properties": {"barrier for holes": {"bar": "missed, with too few cases, an error in a change of 0.43 eV, against a bar of 0.35 and 0.73 for predicting no change, and an error in a value of 0.58 eV, against a bar of 0.17", "least_change_taken_as_resolved": "0.75 eV"}}, "failed": {"barrier for electrons": "an error in a change of 0.83 eV, against a bar of 0.13 and 0.27 for predicting no change"}}, "warnings": "An alloy is one small ordered cell, the interfaces are undoped, and the atoms don't vibrate. Whether a layer could be grown, or would relax its strain, separate or take another structure, is untested. Each bulk layer keeps a centre of inversion, so a ferroelectric is calculated unpolarised. The superlattice's free planes can polarise. In five junctions with a titanate, barring their moves in the plane changed the r²SCAN line-up by up to 0.05 eV. Relaxed in the DFT code's r²SCAN, eleven alloys' lattice constants lay from 0.1% below to 0.8% above the interpolated ones, so an alloy's strains can be out by that much. Two B cations in equal amounts are in rock-salt order, whose gap may be far from a random alloy's. The layers share an AO plane at one interface and a BO₂ plane at the other, and the barriers are the mean of the two. Those planes leave no charge even where the cations' valences differ, so any electron gas is left out.", "definitions": "The barrier for electrons is the second layer's conduction edge less the first's, and that for holes is the first's valence edge less the second's. Of the four methods, the last is the result, and the only one that the check against measurements speaks of. The substrate only sets the lattice in the plane. Strain is positive under tension, against a lattice that in an alloy is interpolated linearly between calculated ones.", "barriers_from_the_first_layer_into_the_second_eV": {"r²SCAN": {"electrons": 0.338, "holes": 0.249}, "HSE06": {"electrons": 0.528, "holes": 0.105}, "dielectric-dependent hybrid": {"electrons": 0.478, "holes": 0.233}, "that hybrid with spin–orbit coupling": {"electrons": 0.47, "holes": 0.324}}, "calculated_alignment": "straddling (type I)", "layers": [{"material": "AgNb₀.₇₅Sb₀.₂₅O₃", "is_an_ordered_model_of_an_alloy": true, "strains_along_the_cell_vectors_in_the_plane_percent": [0.7, 0.7], "principal_strains_in_the_plane_percent": [0.7, 0.7], "strain_along_the_growth_percent": -0.58, "mean_bonds_A": {"Nb–O": 1.996, "Sb–O": 1.992}, "mean_B_O_B_angles_degrees": {"in the plane": 161.7, "across the plane": 158.4}, "electronic_permittivity_r2scan": 6.31, "share_of_exact_exchange": 0.158, "orbitals_of_the_edges_r2scan": {"valence": {"O 2p": 0.425, "Ag 4d": 0.57}, "conduction": {"Nb 4d": 0.966, "Ag 4d": 0.026}}, "gap_eV": {"r²SCAN": 1.627, "HSE06": 2.642, "dielectric-dependent hybrid": 2.591, "that hybrid with spin–orbit coupling": 2.492}, "structure_before_relaxing_A": {"symbols": ["O", "O", "O", "O", "O", "O", "O", "O", "O", "O", "O", "O", "Nb", "Nb", "Nb", "Sb", "Ag", "Ag", "Ag", "Ag"], "cell": [[5.586, 0.0, 0.0], [0.0, 5.586, 0.0], [0.0, 0.0, 7.811095]], "positions": [[1.25685, 1.53615, -0.195293], [4.04985, 1.25685, 0.195293], [1.53615, 4.32915, -0.195293], [4.32915, 4.04985, 0.195293], [0.279277, 0.0, 1.952774], [2.513723, 2.793, 1.952774], [1.53615, 1.25685, 4.100841], [4.32915, 1.53615, 3.710254], [1.25685, 4.04985, 4.100841], [4.04985, 4.32915, 3.710254], [-0.279277, 0.0, 5.858321], [3.072277, 2.793, 5.858321], [0.0, 0.0, 0.0], [2.793, 2.793, 0.0], [0.0, 0.0, 3.905548], [2.793, 2.793, 3.905548], [2.793, 0.0, 1.952774], [0.0, 2.793, 1.952774], [2.793, 0.0, 5.858321], [0.0, 2.793, 5.858321]]}, "structure_after_relaxing_A": {"symbols": ["O", "O", "O", "O", "O", "O", "O", "O", "O", "O", "O", "O", "Nb", "Nb", "Nb", "Sb", "Ag", "Ag", "Ag", "Ag"], "cell": [[5.586, 0.0, 0.0], [0.0, 5.586, 0.0], [-0.003215, 0.11053, 7.798513]], "positions": [[1.268613, 1.632083, 7.551366], [4.06285, 1.273102, 0.246847], [1.519935, 4.423427, 7.551667], [4.314173, 4.064447, 0.247148], [0.356593, 0.030442, 1.952208], [2.405227, 2.821765, 1.956519], [1.530971, 1.324165, 4.174813], [4.315535, 1.583319, 3.626092], [1.26725, 4.113211, 4.172421], [4.051814, 4.372365, 3.623701], [5.226192, 0.080088, 5.846306], [3.177558, 2.874765, 5.841995], [0.0, -0.0, 0.0], [2.793, 2.793, -0.0], [-0.001607, 0.055265, 3.899257], [2.791393, 2.848265, 3.899257], [2.787798, 0.030282, 1.935837], [-0.015187, 2.830961, 1.947917], [2.794987, 0.080248, 5.862676], [0.011973, 2.865569, 5.850596]]}}, {"material": "Ba₀.₅Sr₀.₅TiO₃", "is_an_ordered_model_of_an_alloy": true, "strains_along_the_cell_vectors_in_the_plane_percent": [0.0, 0.0], "principal_strains_in_the_plane_percent": [-0.0, -0.0], "strain_along_the_growth_percent": -0.02, "mean_bonds_A": {"Ti–O": 1.975}, "mean_B_O_B_angles_degrees": {"in the plane": 178.2, "across the plane": 180.0}, "electronic_permittivity_r2scan": 5.85, "share_of_exact_exchange": 0.171, "orbitals_of_the_edges_r2scan": {"valence": {"O 2p": 0.999}, "conduction": {"Ti 3d": 0.999}}, "gap_eV": {"r²SCAN": 2.213, "HSE06": 3.275, "dielectric-dependent hybrid": 3.302, "that hybrid with spin–orbit coupling": 3.286}, "structure_before_relaxing_A": {"symbols": ["O", "O", "O", "O", "O", "O", "O", "O", "O", "O", "O", "O", "Ti", "Ti", "Ti", "Ti", "Ba", "Sr", "Ba", "Sr"], "cell": [[5.586, 0.0, 0.0], [0.0, 5.586, 0.0], [0.0, 0.0, 7.9]], "positions": [[1.25685, 1.53615, -0.197495], [4.04985, 1.25685, 0.197495], [1.53615, 4.32915, -0.197495], [4.32915, 4.04985, 0.197495], [0.279307, 0.0, 1.975], [2.513693, 2.793, 1.975], [1.25685, 1.53615, 4.147495], [4.04985, 1.25685, 3.752505], [1.53615, 4.32915, 4.147495], [4.32915, 4.04985, 3.752505], [-0.279307, 0.0, 5.925], [3.072307, 2.793, 5.925], [0.0, 0.0, 0.0], [2.793, 2.793, 0.0], [0.0, 0.0, 3.95], [2.793, 2.793, 3.95], [2.793, 0.0, 1.975], [0.0, 2.793, 1.975], [2.793, 0.0, 5.925], [0.0, 2.793, 5.925]]}, "structure_after_relaxing_A": {"symbols": ["O", "O", "O", "O", "O", "O", "O", "O", "O", "O", "O", "O", "Ti", "Ti", "Ti", "Ti", "Ba", "Sr", "Ba", "Sr"], "cell": [[5.586, 0.0, 0.0], [0.0, 5.586, 0.0], [0.0, 0.0, 7.898296]], "positions": [[1.375028, 1.418006, 7.898141], [4.211375, 1.418339, 0.000289], [1.374625, 4.167661, 7.898007], [4.210972, 4.167994, 0.000155], [0.000126, -0.000227, 1.974574], [2.79262, 2.793185, 1.974574], [1.375028, 1.418006, 3.949303], [4.211375, 1.418339, 3.948859], [1.374625, 4.167661, 3.949437], [4.210972, 4.167994, 3.948993], [5.585874, 0.000227, 5.923722], [2.79338, 2.792815, 5.923722], [-0.0, -0.0, 0.0], [2.793, 2.793, 0.0], [-0.0, -0.0, 3.949148], [2.793, 2.793, 3.949148], [2.792958, -7.7e-05, 1.974574], [1.8e-05, 2.792976, 1.974574], [2.793042, 7.7e-05, 5.923722], [-1.8e-05, 2.793024, 5.923722]]}}], "superlattice": {"thicknesses_A": {"AgNb₀.₇₅Sb₀.₂₅O₃": 21.4, "Ba₀.₅Sr₀.₅TiO₃": 25.7}, "atoms_held": [1, 3, 6, 8, 11, 14, 17, 20, 23, 26, 29, 31, 34, 36, 39, 42, 45, 48, 51, 53, 56, 59, 63, 66, 70, 73, 76, 79, 82, 85, 89, 92, 95, 98, 102, 105, 108, 111, 115, 118], "structure_before_relaxing_A": {"symbols": ["O", "O", "O", "O", "O", "O", "O", "O", "O", "O", "O", "O", "O", "O", "O", "O", "O", "O", "O", "O", "O", "O", "O", "O", "O", "O", "O", "O", "O", "O", "O", "O", "O", "Nb", "Nb", "Nb", "Nb", "Nb", "Nb", "Nb", "Nb", "Sb", "Sb", "Sb", "Ag", "Ag", "Ag", "Ag", "Ag", "Ag", "Ag", "Ag", "Ag", "Ag", "Ag", "O", "O", "O", "O", "O", "O", "O", "O", "O", "O", "O", "O", "O", "O", "O", "O", "O", "O", "O", "O", "O", "O", "O", "O", "O", "O", "O", "O", "O", "O", "O", "O", "O", "O", "O", "O", "O", "O", "O", "Ti", "Ti", "Ti", "Ti", "Ti", "Ti", "Ti", "Ti", "Ti", "Ti", "Ti", "Ti", "Ti", "Ba", "Ba", "Ba", "Sr", "Sr", "Sr", "Ba", "Ba", "Ba", "Ba", "Sr", "Sr", "Sr"], "cell": [[5.586, 0.0, 0.0], [0.0, 5.586, 0.0], [-0.008841, 0.303958, 47.115373]], "positions": [[1.262987, 1.825511, 46.868225], [1.268613, 1.632083, 7.551366], [1.265398, 1.742613, 15.349879], [4.059635, 1.383632, 8.04536], [4.05642, 1.494162, 15.843873], [1.514309, 4.616855, 46.868526], [1.519935, 4.423427, 7.551667], [1.51672, 4.533957, 15.35018], [4.310958, 4.174977, 8.045661], [4.307743, 4.285507, 15.844174], [0.356593, 0.030442, 1.952208], [0.353378, 0.140972, 9.750721], [0.350163, 0.251502, 17.549234], [2.405227, 2.821765, 1.956519], [2.402012, 2.932295, 9.755032], [2.398797, 3.042825, 17.553545], [1.530971, 1.324165, 4.174813], [1.527756, 1.434695, 11.973326], [1.524541, 1.545225, 19.771839], [4.315535, 1.583319, 3.626092], [4.31232, 1.693849, 11.424605], [4.309105, 1.804379, 19.223118], [1.26725, 4.113211, 4.172421], [1.264035, 4.223741, 11.970934], [1.26082, 4.334271, 19.769447], [4.051814, 4.372365, 3.623701], [4.048599, 4.482895, 11.422214], [4.045384, 4.593425, 19.220727], [5.226192, 0.080088, 5.846306], [5.222977, 0.190618, 13.644819], [3.177558, 2.874765, 5.841995], [3.174343, 2.985295, 13.640508], [3.171128, 3.095825, 21.439021], [-0.0, 0.0, -0.0], [5.582785, 0.11053, 7.798513], [5.57957, 0.22106, 15.597026], [2.789785, 2.90353, 7.798513], [2.78657, 3.01406, 15.597026], [5.584393, 0.055265, 3.899257], [5.581178, 0.165795, 11.69777], [5.577963, 0.276325, 19.496283], [2.791393, 2.848265, 3.899257], [2.788178, 2.958795, 11.69777], [2.784963, 3.069325, 19.496283], [2.787798, 0.030282, 1.935837], [2.784583, 0.140812, 9.73435], [2.781368, 0.251342, 17.532863], [5.570813, 2.830961, 1.947917], [5.567598, 2.941491, 9.74643], [5.564383, 3.052021, 17.544943], [2.794987, 0.080248, 5.862676], [2.791772, 0.190778, 13.661189], [0.011973, 2.865569, 5.850596], [0.008758, 2.976099, 13.649109], [0.005543, 3.086629, 21.447622], [1.366187, 1.721964, 23.42033], [1.366187, 1.721964, 31.318626], [1.366187, 1.721964, 39.216922], [4.202534, 1.722296, 23.420774], [4.202534, 1.722297, 31.31907], [4.202534, 1.722297, 39.217366], [4.211375, 1.418339, 0.000289], [1.365784, 4.471618, 23.420196], [1.365784, 4.471618, 31.318492], [1.365784, 4.471618, 39.216788], [4.202131, 4.471951, 23.42064], [4.202131, 4.471951, 31.318936], [4.202131, 4.471951, 39.217232], [4.210972, 4.167994, 0.000155], [5.577285, 0.303731, 25.395059], [5.577285, 0.303731, 33.293355], [5.577285, 0.303731, 41.191651], [2.783779, 3.097142, 25.395059], [2.783779, 3.097142, 33.293355], [2.783779, 3.097142, 41.191651], [1.366187, 1.721964, 27.369788], [1.366187, 1.721964, 35.268084], [1.366187, 1.721964, 43.16638], [4.202534, 1.722297, 27.369344], [4.202534, 1.722296, 35.26764], [4.202534, 1.722296, 43.165936], [1.365784, 4.471618, 27.369922], [1.365784, 4.471618, 35.268218], [1.365784, 4.471618, 43.166514], [4.202131, 4.471951, 27.369478], [4.202131, 4.471951, 35.267774], [4.202131, 4.471951, 43.16607], [5.577033, 0.304185, 21.445911], [5.577033, 0.304185, 29.344207], [5.577033, 0.304185, 37.242503], [5.577033, 0.304185, 45.140799], [2.784539, 3.096772, 29.344207], [2.784539, 3.096773, 37.242503], [2.784539, 3.096772, 45.140799], [5.577159, 0.303958, 23.420485], [5.577159, 0.303958, 31.318781], [5.577159, 0.303958, 39.217077], [2.784159, 3.096958, 23.420485], [2.784159, 3.096958, 31.318781], [2.784159, 3.096958, 39.217077], [2.793, 2.793, 0.0], [5.577159, 0.303958, 27.369633], [5.577159, 0.303958, 35.267929], [5.577159, 0.303958, 43.166225], [2.784159, 3.096958, 27.369633], [2.784159, 3.096958, 35.267929], [2.784159, 3.096958, 43.166225], [2.784117, 0.303881, 25.395059], [2.784117, 0.303881, 33.293355], [2.784117, 0.303881, 41.191651], [5.577177, 3.096934, 25.395059], [5.577177, 3.096934, 33.293355], [5.577177, 3.096933, 41.191651], [2.784201, 0.304035, 21.445911], [2.784201, 0.304035, 29.344207], [2.784201, 0.304035, 37.242503], [2.784201, 0.304035, 45.140799], [5.577141, 3.096981, 29.344207], [5.577141, 3.096982, 37.242503], [5.577141, 3.096982, 45.140799]]}, "structure_after_relaxing_A": {"symbols": ["O", "O", "O", "O", "O", "O", "O", "O", "O", "O", "O", "O", "O", "O", "O", "O", "O", "O", "O", "O", "O", "O", "O", "O", "O", "O", "O", "O", "O", "O", "O", "O", "O", "Nb", "Nb", "Nb", "Nb", "Nb", "Nb", "Nb", "Nb", "Sb", "Sb", "Sb", "Ag", "Ag", "Ag", "Ag", "Ag", "Ag", "Ag", "Ag", "Ag", "Ag", "Ag", "O", "O", "O", "O", "O", "O", "O", "O", "O", "O", "O", "O", "O", "O", "O", "O", "O", "O", "O", "O", "O", "O", "O", "O", "O", "O", "O", "O", "O", "O", "O", "O", "O", "O", "O", "O", "O", "O", "O", "Ti", "Ti", "Ti", "Ti", "Ti", "Ti", "Ti", "Ti", "Ti", "Ti", "Ti", "Ti", "Ti", "Ba", "Ba", "Ba", "Sr", "Sr", "Sr", "Ba", "Ba", "Ba", "Ba", "Sr", "Sr", "Sr"], "cell": [[5.586, 0.0, 0.0], [0.0, 5.586, 0.0], [-0.008841, 0.303958, 47.115373]], "positions": [[1.367334, 1.744346, 46.9275], [1.268613, 1.632083, 7.551366], [1.20087, 1.817707, 15.394962], [4.059635, 1.383632, 8.04536], [3.97932, 1.419443, 15.836781], [1.388086, 4.473075, 46.939699], [1.519935, 4.423427, 7.551667], [1.567253, 4.585097, 15.336197], [4.310958, 4.174977, 8.045661], [4.375105, 4.221617, 15.808571], [0.327568, 0.014196, 1.965812], [0.353378, 0.140972, 9.750721], [0.264343, 0.203394, 17.523486], [2.481218, 2.776201, 1.960927], [2.402012, 2.932295, 9.755032], [2.457585, 3.147596, 17.538512], [1.565662, 1.293168, 4.165061], [1.527756, 1.434695, 11.973326], [1.51436, 1.549132, 19.557346], [4.368093, 1.613927, 3.65236], [4.31232, 1.693849, 11.424605], [4.278319, 1.808493, 19.298814], [1.249917, 4.085554, 4.152179], [1.264035, 4.223741, 11.970934], [1.221872, 4.326538, 19.730743], [4.030283, 4.404029, 3.631297], [4.048599, 4.482895, 11.422214], [3.991608, 4.646636, 19.350322], [5.227136, 0.072206, 5.852154], [5.222977, 0.190618, 13.644819], [3.172702, 2.877901, 5.842325], [3.174343, 2.985295, 13.640508], [2.979735, 3.059053, 21.443064], [-0.076069, 0.009984, 0.060391], [5.582785, 0.11053, 7.798513], [5.751199, 0.238986, 15.561303], [2.789785, 2.90353, 7.798513], [2.965665, 2.992557, 15.616558], [5.588459, 0.056333, 3.922991], [5.581178, 0.165795, 11.69777], [5.577474, 0.291432, 19.491242], [2.803071, 2.847512, 3.894458], [2.788178, 2.958795, 11.69777], [2.762901, 3.085804, 19.482141], [2.797539, 0.055127, 1.896086], [2.784583, 0.140812, 9.73435], [2.789801, 0.225566, 17.516542], [5.546809, 2.850674, 1.886482], [5.567598, 2.941491, 9.74643], [5.603031, 3.058465, 17.573969], [2.792263, 0.072832, 5.86236], [2.791772, 0.190778, 13.661189], [0.014463, 2.860488, 5.84795], [0.008758, 2.976099, 13.649109], [-0.049247, 3.089365, 21.669806], [1.421129, 1.714628, 23.463864], [1.366187, 1.721964, 31.318626], [1.328452, 1.718007, 39.205848], [4.220317, 1.68347, 23.541052], [4.202534, 1.722297, 31.31907], [4.170519, 1.72593, 39.221875], [4.182, 1.39563, 0.062329], [1.426534, 4.473575, 23.442133], [1.365784, 4.471618, 31.318492], [1.328514, 4.480378, 39.206842], [4.235156, 4.496518, 23.515411], [4.202131, 4.471951, 31.318936], [4.170883, 4.471986, 39.222453], [4.2074, 4.169681, 0.065142], [5.605531, 0.293122, 25.429582], [5.577285, 0.303731, 33.293355], [5.595737, 0.307733, 41.190943], [2.757752, 3.100095, 25.413363], [2.783779, 3.097142, 33.293355], [2.756794, 3.098614, 41.178009], [1.330541, 1.714981, 27.400342], [1.366187, 1.721964, 35.268084], [1.393434, 1.731308, 43.190547], [4.167741, 1.726745, 27.380917], [4.202534, 1.722296, 35.26764], [4.237098, 1.718451, 43.124547], [1.329633, 4.472325, 27.406495], [1.365784, 4.471618, 35.268218], [1.392129, 4.468011, 43.188463], [4.16753, 4.461821, 27.386187], [4.202131, 4.471951, 35.267774], [4.235354, 4.48356, 43.121764], [5.492746, 0.360132, 21.441039], [5.56414, 0.304497, 29.35818], [5.577033, 0.304185, 37.242503], [5.510922, 0.302598, 45.141], [2.773494, 3.094103, 29.354051], [2.784539, 3.096773, 37.242503], [2.896762, 3.103113, 45.121747], [5.481575, 0.301006, 23.479592], [5.577159, 0.303958, 31.318781], [5.633382, 0.303975, 39.200262], [2.693557, 3.083388, 23.467833], [2.784159, 3.096958, 31.318781], [2.84215, 3.096783, 39.232661], [2.641419, 2.803389, 0.064656], [5.64329, 0.300088, 27.392404], [5.577159, 0.303958, 35.267929], [5.500873, 0.307833, 43.126282], [2.85052, 3.093732, 27.394007], [2.784159, 3.096958, 35.267929], [2.712037, 3.101, 43.199657], [2.778044, 0.297227, 25.439715], [2.784117, 0.303881, 33.293355], [2.777552, 0.306096, 41.184225], [5.56815, 3.094001, 25.400151], [5.577177, 3.096934, 33.293355], [5.5751, 3.098999, 41.180444], [2.764121, 0.280592, 21.561738], [2.795709, 0.302472, 29.360674], [2.784201, 0.304035, 37.242503], [2.752568, 0.309756, 45.114877], [5.600109, 3.095093, 29.359298], [5.577141, 3.096982, 37.242503], [5.511871, 3.10535, 45.107633]]}}, "run_times": ["r²SCAN relaxation of a strained layer in the DFT code, 4 runs (20 atoms): 30 to 53 s each on 16 vCPUs (AMD EPYC, Intel Xeon).", "r²SCAN bands and permittivity of a strained layer in the DFT code, 2 runs (20 atoms): 57 to 93 s each on 16 vCPUs (AMD EPYC).", "r²SCAN, HSE06, dielectric-dependent hybrid and spin–orbit levels of a strained layer in the DFT code, 2 runs (20 atoms): 173 to 204 s each on 16 vCPUs (AMD EPYC, Intel Xeon).", "r²SCAN relaxation of the superlattice (120 atoms): 877 s on 16 vCPUs (Intel Xeon)."]}